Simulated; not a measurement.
{"formula": "Co8O2(AsO6)(AsO4)2", "space_group": "C2/m", "property": "Bader charges", "method": {"name": "r²SCAN+U (U = 2.3 eV on Co), with Bader's analysis of the density", "program": "our DFT code", "known_error": "In our tests on over 100 crystals, our DFT code's and VASP's mean charges of an element differed by 0.01 e in the median, and by about 0.3 e at most, in perchlorates, where our DFT code's match a calculation with all the electrons."}, "notes": ["Sites are numbered by element in the order of the structure's list, and are given only where an element's atoms differ by 0.05 e or more.", "A Bader charge is not an oxidation state: in a salt it's usually smaller, and in an alloy it also counts how the atoms share the space.", "Our own script averages the atoms' charges, and gives any maximum of the density on a bond between two like atoms of a non-metal or metalloid to those atoms.", "The remaining notes are on the crystal's structure and ground state.", "In our tests on oxides, the gap in r²SCAN with a U missed measured ones by 0.5 eV on average, and was about as often too wide as too narrow.", "r²SCAN+U can choose the wrong magnetic order, or give one to a crystal that really has none."], "caution": "The crystal's structure or ground state is in some doubt; see the notes after the results.", "structure": {"cell": {"a": 10.475, "b": 6.066, "c": 9.877, "beta": 111.35}, "sites": [["Co", "4e", 0.25, 0.25, 0], ["Co", "4i", 0.2518, 0, 0.2666], ["Co", "8j", 0.006, 0.2616, 0.2552], ["As", "2a", 0, 0, 0], ["As", "4i", 0.1887, 0, 0.5779], ["O", "4i", 0.1086, 0, 0.8887], ["O", "4i", 0.1251, 0, 0.3901], ["O", "4i", 0.3618, 0, 0.6287], ["O", "4i", 0.3681, 0, 0.1391], ["O", "8j", 0.1128, 0.2071, 0.1198], ["O", "8j", 0.1322, 0.2306, 0.6333]], "relaxed_in": "r²SCAN+U (U = 2.3 eV on Co)", "starting_structure": "a calculated one from the Materials Project"}, "values": {"mean_charges_e": {"Co": 1.44, "As": 2.82, "O": -1.25}, "charges_of_unlike_sites_e": {"Co1": 1.4, "Co2": 1.45, "Co3": 1.46, "O1": -1.3, "O2": -1.28, "O3": -1.24, "O4": -1.3, "O5": -1.2, "O6": -1.24}, "mean_basin_volumes_Å3": {"Co": 9.0, "As": 7.0, "O": 12.4}}, "ground_state": {"method": "r²SCAN+U", "program": "our DFT code", "energy_above_hull_meV_per_atom": 48, "magnetic_order": "antiferromagnetic", "kind_of_order_is_decided_in_this_method": false}, "notes_on_the_results": {"notes": ["The remaining notes are on the crystal's structure and ground state.", "The magnetic order is undecided, since the lowest states are too close to rank with confidence."]}, "run_times": {"this_property": ["Our DFT code, r²SCAN+U single point with Bader charges (54 atoms, 192 k-points, spin-polarised): 4.9 min on 32 vCPUs (AMD EPYC)."]}}